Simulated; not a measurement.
{"title": "Selective deposition: the packing of a layer of thiophene on bare TiN(100)", "series": [{"series": "Selective deposition: a layer of thiophene on each surface", "what_changes": "the surface"}, {"series": "Selective deposition: a layer of each inhibitor on bare TiN(100)", "what_changes": "the inhibitor"}], "layer": "a layer of C₄H₃S from thiophene, held by C–Ti and S–Ti bonds", "equation": "thiophene → C₄H₃S* + ½ H₂", "notation": "A star marks what is bound to the surface.", "method": {"slab": "The slab was cut from the bulk crystal, with 4 atomic layers. The lowest 2 are held at the bulk's places. Its pattern was then repeated in a wider cell. For this record DFT relaxed all but the 80 held atoms of the slab's 160 (Ti₈₀N₈₀), in a periodic cell of 13.36 by 13.36 Å at 90° (1.78 nm²) that is 25 Å high.", "dft": "Plane-wave PAW DFT, with a cutoff of 510 eV (around which the plane waves fade out), a 2×2 mesh of k-points shifted from Γ by 0.5 and 0.5 of a step, Gaussian smearing of 0.2 eV and a dipole correction. Each gas is one molecule in a box, at the same cutoff. Structures were converged on r²SCAN+rVV10's own forces, nearly always to 0.04 eV/Å, and to 0.1 unless a doubt says otherwise, by our optimiser, in which a learned potential only chooses the next point. Each energy is then a single point with a search for lower electronic states, magnetic ones included. The values in optB88-vdW, rev-vdW-DF2 and RPBE are such single points on r²SCAN+rVV10's structures, and not those methods' own minima or saddles. RPBE has no dispersion term, so can put a state that dispersion binds, as it does a large adsorbed molecule, far too high.", "form": "Its form is the product of a first reaction on the clean face: scission of one of its C–H bonds on the face's metal atoms. Our rule on r²SCAN+rVV10's rates picked it as the likeliest to last, of the forms that were calculated. The hydrogen that it leaves on the face is taken to go as H₂, with no barrier calculated. The fragment may well go on to lose more, which this layer leaves out.", "search": "Molecules were added one at a time, from 789 starts in all, which the potential PET-MAD (PET-MAD-S 1.6, learned from r²SCAN without spin), with D3(BJ) added, relaxed and ranked. The molecules could change their sites, and evenly spaced starts were tried too. The best were also annealed from 450 K with a second learned potential. At each listed coverage DFT took a few steps from the best few of each search, and relaxed the lowest. A lower packing may exist.", "lower_forms": "In r²SCAN+rVV10, the search for a precursor's reactions on this layer found the layer with a hole 0.12 eV lower. DFT relaxed each such form, in which molecules or protons have moved. The energies below are the lowest forms', but the structures, their other properties and the run times are the first search's. RPBE wasn't run on all those forms, so some energies lack it."}, "known_errors": ["This method's transition states missed our check against measurements: r²SCAN+rVV10 put 18 of 19, mostly of small molecules on silicon and metals, lower against the gas than experiments do, and was off by 0.38 eV on average (76% of their mean size, or 3.7 decades in a rate at 250 °C), and rev-vdW-DF2 by 0.30 eV (59%). A second check judged r²SCAN+rVV10's mean errors by pass marks that we fixed beforehand. Its measurements are mostly of small molecules, and its desorptions mostly of weakly bound ones, near 200 K. The 55 free-energy barriers to desorption from metals were 22% off, mostly too high, which passes, but is no better than guessing one value for all (rev-vdW-DF2 was 30% off, mostly too low, and misses). Without Au and Ag r²SCAN+rVV10's error is 32%, which would miss. The 31 on bare oxides and graphite were 18% off, which passes (rev-vdW-DF2 was 29% off, and misses). The 20 prefactors of desorption were 1.5 decades off, mostly too high, which only just passes, but is no better than guessing one value for all. The 16 free-energy barriers to a first reaction on metals were 26% off, mostly too low, which misses (rev-vdW-DF2 was 26% off, mostly too low, and misses). The 14 free-energy barriers to a layer's decomposition on metals were 51% off, mostly too high, which misses, and is no better than guessing one value for all (rev-vdW-DF2 was 50% off, and misses). The worst was four times too high, in a perfect layer that left its fragments no free site, and 3 more layers gave no value. The 10 chances that a precursor reacts at a collision were 4.2 decades off, too high in 8, which misses, and is no better than guessing one value for all (rev-vdW-DF2 was 4.0 decades off, too high in 8, and misses). About half of those references are our estimates from the dose that saturates a face, whereas the calculation is for its best site. The 12 chances that H₂ or CH₄ reacts at a collision with a metal were 1.6 decades off, too high in 12, which passes (rev-vdW-DF2 was 1.0 decades off, too high in 10, and passes). The 43 full layers' densities were 27% off, which misses. On metals the outcome was right for 42 of 43 molecules that react on heating, and 18 of 27 that leave whole, which misses. Another 5 of its slowest cases hadn't ended. No rate was checked for a precursor of Mo, Ru or Hf, on a native oxide, or for any precursor on a layer.", "Of 30 random early layers that were searched again, twice as hard and from another seed, 28 (nine on conductors) were compared in r²SCAN+rVV10, as the other two had since been given another form. The full layer's count changed in 10 (36%), by one molecule in seven and by two in three, so its density is rough. At the same coverage the mean energy of adding moved by 0.05 eV on average (4% of its mean size), either way. The first molecule's moved by over 0.1 eV in five, and by 0.69 eV (32%) at most.", "Every molecule takes one form, that of the first on the clean face, and counts only if it lies about as close to the face as that. Later reactions, such as further bonds to the face or cross-links, are left out, as are the barriers to adding each molecule. The cell holds a whole number of molecules, so the density comes in steps of 0.56 per nm². A real layer has disorder and gaps that so small a cell can't show.", "Energies are electronic ones, extrapolated to no smearing, with no zero-point, thermal or entropy terms and no spin–orbit coupling. They hold for this slab and coverage, and the slab's size wasn't varied for this case.", "These are calculated steps on ideal slabs, and no forecast of whether or where a film grows, even where the methods agree. A rule that we built on such steps called 22 of 50 published cases of selective deposition rightly (44%), where always saying “no selectivity” gets 25."], "doubts": ["Some of these results are doubtful; see the notes after them."], "coverages": {"about": "An energy of adding is the equation's, for each molecule that was added since the row before, and is negative where that is favourable. Heights are those of each molecule's top atom above the clean face's four highest heavy atoms. The hidden share and the widest opening (a circle's diameter) are of the molecules' van der Waals spheres, seen from straight above. The spacing is the mean distance to the nearest molecule's foot. Charges are Bader's, for each molecule's largest fragment. All but the energies are r²SCAN+rVV10's.", "in_order": [{"molecules": 0, "per_nm2": 0.0, "dipole_e_Å": -0.25, "work_function_eV": 2.81}, {"molecules": 1, "per_nm2": 0.6, "energy_of_adding_eV": {"r²SCAN+rVV10": -0.48, "rev-vdW-DF2": -0.27, "optB88-vdW": -0.39, "RPBE": 0.53}, "bonds_to_the_face": {"S–Ti": {"for_each_molecule": 1.0, "mean_Å": 2.79}, "C–Ti": {"for_each_molecule": 1.0, "mean_Å": 2.19}}, "heights_Å": [4.7], "spacing_Å": 13.4, "hidden_share": 0.15, "widest_opening_Å": 12.9, "charge_e": -0.66, "dipole_e_Å": -0.53, "work_function_eV": 3.08}, {"molecules": 2, "per_nm2": 1.1, "bonds_to_the_face": {"S–Ti": {"for_each_molecule": 1.0, "mean_Å": 2.83}, "C–Ti": {"for_each_molecule": 1.0, "mean_Å": 2.19}}, "heights_Å": [4.0, 5.0], "spacing_Å": 6.3, "hidden_share": 0.29, "widest_opening_Å": 8.9, "charge_e": -0.65, "dipole_e_Å": -0.74, "work_function_eV": 3.28}, {"molecules": 3, "per_nm2": 1.7, "bonds_to_the_face": {"S–Ti": {"for_each_molecule": 1.0, "mean_Å": 2.8}, "C–Ti": {"for_each_molecule": 1.0, "mean_Å": 2.18}}, "heights_Å": [4.5, 4.7, 4.8], "spacing_Å": 6.2, "hidden_share": 0.43, "widest_opening_Å": 7.8, "charge_e": -0.64, "dipole_e_Å": -0.9, "work_function_eV": 3.44}, {"molecules": 4, "per_nm2": 2.2, "bonds_to_the_face": {"S–Ti": {"for_each_molecule": 1.0, "mean_Å": 2.86}, "C–Ti": {"for_each_molecule": 1.0, "mean_Å": 2.16}}, "heights_Å": [4.9, 5.0, 5.0, 5.1], "spacing_Å": 4.5, "hidden_share": 0.53, "widest_opening_Å": 6.9, "charge_e": -0.61, "dipole_e_Å": -0.97, "work_function_eV": 3.5}, {"molecules": 5, "per_nm2": 2.8, "bonds_to_the_face": {"S–Ti": {"for_each_molecule": 1.0, "mean_Å": 2.84}, "C–Ti": {"for_each_molecule": 1.0, "mean_Å": 2.16}}, "heights_Å": [4.7, 4.7, 5.0, 5.0, 5.0], "spacing_Å": 4.5, "hidden_share": 0.67, "widest_opening_Å": 3.8, "charge_e": -0.6, "dipole_e_Å": -1.07, "work_function_eV": 3.59}, {"molecules": 6, "per_nm2": 3.4, "bonds_to_the_face": {"S–Ti": {"for_each_molecule": 1.0, "mean_Å": 2.83}, "C–Ti": {"for_each_molecule": 1.0, "mean_Å": 2.18}}, "heights_Å": [3.3, 4.5, 4.8, 5.1, 5.4, 5.5], "spacing_Å": 4.5, "hidden_share": 0.81, "widest_opening_Å": 2.6, "charge_e": -0.6, "dipole_e_Å": -1.13, "work_function_eV": 3.66}, {"molecules": 7, "per_nm2": 3.9, "is": "the full layer", "bonds_to_the_face": {"S–Ti": {"for_each_molecule": 0.9, "mean_Å": 2.83}, "C–Ti": {"for_each_molecule": 1.0, "mean_Å": 2.15}}, "heights_Å": [4.5, 4.7, 5.1, 5.2, 5.3, 5.5, 5.5], "spacing_Å": 4.5, "hidden_share": 0.89, "widest_opening_Å": 2.0, "charge_e": -0.58, "dipole_e_Å": -1.19, "work_function_eV": 3.71}, {"molecules": 8, "per_nm2": 4.5, "is": "one more than the full layer", "bonds_to_the_face": {"S–Ti": {"for_each_molecule": 0.9, "mean_Å": 2.85}, "C–Ti": {"for_each_molecule": 1.0, "mean_Å": 2.16}}, "heights_Å": [3.5, 5.3, 5.5, 5.5, 5.5, 5.5, 5.5, 5.5], "spacing_Å": 4.1, "hidden_share": 0.92, "widest_opening_Å": 1.5, "charge_e": -0.57, "dipole_e_Å": -1.13, "work_function_eV": 3.63}]}, "full_layer": {"criterion": "By our own criterion the layer is full once further molecules would each gain over 0.5 eV less than the first, on average. That is the least limit that we use.", "molecules": 7, "per_nm2": 3.9, "count_by_each_method_among_the_listed_coverages": {"r²SCAN+rVV10": 7, "rev-vdW-DF2": 7, "optB88-vdW": 7, "RPBE": 7}}, "values": [{"quantity": "the energy of adding the first molecule", "eV": {"r²SCAN+rVV10": -0.48, "rev-vdW-DF2": -0.27, "optB88-vdW": -0.39, "RPBE": 0.53}, "agreement": "The slab's 3 methods with dispersion agree on the sign, and span 0.21 eV, or 44% of r²SCAN+rVV10's value. RPBE, without dispersion, has the opposite sign to r²SCAN+rVV10."}, {"quantity": "the mean energy of adding a molecule, up to the full layer", "eV": {"r²SCAN+rVV10": -0.48, "rev-vdW-DF2": -0.28, "optB88-vdW": -0.46, "RPBE": 0.73}, "agreement": "The slab's 3 methods with dispersion agree on the sign, and span 0.20 eV, or 42% of r²SCAN+rVV10's value. RPBE, without dispersion, has the opposite sign to r²SCAN+rVV10."}], "notes": ["On a 3×3 mesh of k-points, r²SCAN+rVV10 moves the first molecule's energy by -0.05 eV (10%).", "On a 3×3 mesh of k-points, r²SCAN+rVV10 moves the full layer's mean energy by -0.03 eV (6%).", "optB88-vdW's values are less sure, since the program warned of the cell with 6 molecules, the cell with 7 molecules and the layer with a hole (density in vacuum).", "rev-vdW-DF2's values are less sure, since the program warned of the cell with 6 molecules, the cell with 7 molecules, the cell with 8 molecules and the layer with a hole (density in vacuum).", "RPBE's values are less sure, since the program warned of the cell with 2 molecules, the cell with 6 molecules, the cell with 7 molecules, the cell with 8 molecules and the layer with a hole (density in vacuum)."], "structure": {"about": "The full layer as r²SCAN+rVV10 relaxed it, in Å, without the hydrogens on carbon. The vacuum lies along +z.", "cell_in_the_plane": [[13.36, 0.0], [0.0, 13.36]], "molecules": ["C 4.71 10.04 15.60; C 5.40 10.55 16.74; C 6.75 10.61 16.56; S 7.16 9.96 15.02; C 5.53 9.67 14.54", "C 5.91 6.31 15.59; C 6.13 5.37 16.64; C 7.19 4.53 16.41; S 7.94 4.98 14.92; C 6.80 6.24 14.54", "C 9.89 2.21 15.56; C 9.95 1.72 16.89; C 9.64 0.38 16.97; S 9.27 -0.23 15.41; C 9.51 1.28 14.60", "C 1.25 7.21 15.30; C 2.18 6.55 16.16; C 2.15 5.19 16.03; S 0.91 4.75 14.91; C 0.48 6.39 14.51", "C -1.94 10.11 15.56; C -2.85 9.77 16.61; C -3.52 8.61 16.38; S -2.97 7.91 14.91; C -1.86 9.20 14.54", "C -0.30 13.49 15.77; C 0.10 12.77 16.93; C 0.97 11.75 16.66; S 1.34 11.77 14.98; C 0.27 13.07 14.59", "C 5.81 1.55 15.40; C 5.10 0.75 16.35; C 3.75 0.79 16.18; S 3.36 1.90 14.92; C 5.02 2.25 14.52"], "atoms_of_the_face_that_they_are_bonded_to": "Ti 0.01 0.02 12.47; Ti 2.68 1.34 12.30; Ti 12.04 9.35 12.46; Ti 1.33 10.68 12.28; Ti 9.35 1.35 12.47; Ti -0.02 6.68 12.43; Ti 5.31 9.34 12.44; Ti 7.99 10.70 12.29; Ti 1.33 4.03 12.29; Ti 6.69 6.71 12.46; Ti 9.36 8.02 12.30; Ti 5.34 2.69 12.44; Ti 8.01 4.01 12.31"}, "notes_on_the_results": {"doubts": ["By r²SCAN+rVV10 this form wouldn't be taken up in 100 s at 100 Pa and then stay for a second, between 100 and 300 °C, so the layer may not form.", "The program warned of the cell with 6 molecules (density in vacuum).", "The program warned of the cell with 7 molecules (density in vacuum).", "The program warned of the cell with 8 molecules (density in vacuum).", "The program warned of the layer with a hole (density in vacuum)."]}, "run_times": ["search for a layer's packing with the learned potential PET-MAD and D3(BJ), 10 runs (168 to 240 atoms): 439 to 1,574 s each on 32 vCPUs (AMD EPYC).", "r²SCAN+rVV10 relaxation, with the learned potential PET-MAD choosing the steps, 3 runs (160 to 208 atoms): 111 to 347 s each on 16 vCPUs (AMD EPYC, Intel Xeon).", "r²SCAN+rVV10 single point, with a search for lower electronic states, 12 runs (160 to 232 atoms): 804 to 2,280 s each on 16 vCPUs (AMD EPYC, Intel Xeon).", "anneals by molecular dynamics, and relaxations with a learned potential, and not DFT, 9 runs (168 to 232 atoms): 129 to 316 s each on one shared H100.", "r²SCAN+rVV10 start of a relaxation, with the learned potential PET-MAD choosing the steps, 44 runs (168 to 232 atoms): 162 to 1,410 s each on 16 vCPUs (AMD EPYC, Intel Xeon).", "r²SCAN+rVV10 relaxation of a molecule in the DFT code, with the learned potential PET-MAD choosing the steps, 2 runs (2 to 9 atoms): 13 to 26 s each on 8 vCPUs (AMD EPYC).", "r²SCAN+rVV10 single point of a molecule in the DFT code, with a search for lower electronic states, 2 runs (2 to 9 atoms): 14 to 45 s each on 8 vCPUs (AMD EPYC).", "search for a layer's weakest molecule with the learned potential PET-MAD and D3(BJ) (216 atoms): 71 s on 16 vCPUs (AMD EPYC).", "rev-vdW-DF2 single point, with a search for lower electronic states, 10 runs (160 to 224 atoms): 305 to 1,427 s each on 16 vCPUs (AMD EPYC, Intel Xeon).", "optB88-vdW single point, with a search for lower electronic states, 10 runs (160 to 224 atoms): 408 to 1,718 s each on 16 vCPUs (AMD EPYC, Intel Xeon).", "RPBE single point, with a search for lower electronic states, 10 runs (160 to 224 atoms): 363 to 1,553 s each on 16 vCPUs (AMD EPYC, Intel Xeon).", "rev-vdW-DF2 single point of a molecule in the DFT code, with a search for lower electronic states, 2 runs (2 to 9 atoms): 14 to 33 s each on 8 vCPUs (AMD EPYC).", "optB88-vdW single point of a molecule in the DFT code, with a search for lower electronic states, 2 runs (2 to 9 atoms): 14 to 29 s each on 8 vCPUs (AMD EPYC).", "RPBE single point of a molecule in the DFT code, with a search for lower electronic states, 2 runs (2 to 9 atoms): 7 to 15 s each on 8 vCPUs (AMD EPYC).", "r²SCAN+rVV10 single point, with a search for lower electronic states, 3 runs (160 to 216 atoms): 702 to 1,040 s each on 32 vCPUs (AMD EPYC)."]}